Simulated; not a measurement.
{"formula": "Rb2Ca2NpO6", "space_group": "C2/m", "property": "Bader charges", "method": {"name": "r²SCAN+U (U = 1 eV on Np), with Bader's analysis of the density", "program": "our DFT code", "known_error": "In our tests on over 100 crystals, our DFT code's and VASP's mean charges of an element differed by 0.01 e in the median, and by about 0.3 e at most, in perchlorates, where our DFT code's match a calculation with all the electrons."}, "notes": ["A Bader charge is not an oxidation state: in a salt it's usually smaller, and in an alloy it also counts how the atoms share the space.", "Our own script averages the atoms' charges, and gives any maximum of the density on a bond between two like atoms of a non-metal or metalloid to those atoms.", "The values leave out spin–orbit coupling.", "The remaining notes are on the crystal's structure and ground state.", "The ground state's moments on neptunium are the spins alone, without the orbital moments that spin–orbit coupling brings. The real moments on neptunium, and their order, may be quite different, or they may vanish.", "With spin–orbit coupling a gap in r²SCAN+U is usually too narrow, so it needn't be nearer the real one than the gap without.", "r²SCAN+U can choose the wrong magnetic order, or give one to a crystal that really has none."], "caution": "The crystal's structure or ground state is in some doubt; see the notes after the results.", "values": {"mean_charges_e": {"Rb": 0.85, "Ca": 1.57, "Np": 2.74, "O": -1.26}, "mean_basin_volumes_Å3": {"Rb": 25.6, "Ca": 12.2, "Np": 14.3, "O": 17.2}}, "structure": {"cell": {"a": 6.012, "b": 10.211, "c": 6.883, "beta": 107.99}, "sites": [["Rb", "4g", 0, 0.1741, 0], ["Ca", "4h", 0, 0.3358, 0.5], ["Np", "2c", 0, 0, 0.5], ["O", "4i", 0.2319, 0, 0.3307], ["O", "8j", 0.2043, 0.1514, 0.668]], "relaxed_in": "r²SCAN+U (U = 1 eV on Np)", "starting_structure": "a calculated one from the Alexandria database"}, "ground_state": {"method": "r²SCAN+U", "program": "our DFT code", "energy_above_hull_meV_per_atom": 34, "magnetic_order": "ferromagnetic", "kind_of_order_is_decided_in_this_method": false}, "notes_on_the_results": {"notes": ["The basins leave out 4% of the cell, where the density is under 0.001 electrons per bohr³.", "The remaining notes are on the crystal's structure and ground state.", "The magnetic order is undecided, since the lowest states are too close to rank with confidence."]}, "run_times": {"this_property": ["Our DFT code, r²SCAN+U single point with Bader charges (11 atoms, 192 k-points, spin-polarised): 27 s on 16 vCPUs (Intel Xeon)."]}}